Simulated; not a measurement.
{"formula": "LaI2Br", "space_group": "Cmcm", "property": "one free layer's structure and bands, and the energy to peel it off the crystal", "method": {"name": "r²SCAN+rVV10, with HSE06 for the gap that is marked so", "program": "dft", "known_error": "In our tests its exfoliation energies lay within the wide scatter of measurements for three crystals and 35% under the one measurement for a fourth, the gaps of 11 monolayers were on average a fifth narrower than tunnelling spectra give on a substrate (which itself narrows them), and the ionisation energies of three dichalcogenides were within 0.15 eV of the usual values on a substrate, so that with the narrow gaps their affinities came out 0.4 to 0.6 eV too large, while wide-gap BN's ionisation energy was 1.5 eV too small. Those tests were all without HSE06."}, "notes": ["The layer's other figures leave out spin–orbit coupling.", "The shortest contact between the crystal's layers is I–I.", "The layer was relaxed with about 14 Å of vacuum between its images, keeping its symmetry, and wasn't tested for distortions or unstable vibrations. Its cell is converged to about 0.3% by its stress, with any steps made between relaxations in fixed cells.", "The space group and the ground state are the bulk crystal's, as are the sizes of the errors in the later notes, though their warnings about the method hold for the layer too.", "The remaining notes are on the crystal's structure and ground state.", "The gap of a halide in r²SCAN+rVV10 is typically 25 to 35% too narrow, by our tests.", "With spin–orbit coupling a gap in r²SCAN+rVV10 is usually too narrow, so it needn't be nearer the real one than the gap without."], "caution": "Some of these results are doubtful; see the notes after them.", "values": {"exfoliation_energy_meV_per_Å2": 13.1, "exfoliation_energy_meV_per_atom": 71, "layer_band_gap_eV": 2.88, "layer_gap_is_direct": true, "layer_valence_top_at": "Γ", "layer_conduction_bottom_at": "Γ", "layer_band_gap_hse06_eV": 3.56, "layer_band_gap_with_spin_orbit_eV": 2.72, "layer_ionisation_energy_eV": 6.55, "layer_electron_affinity_eV": 3.67, "layer_magnetic_order": "none", "layer_thickness_between_outermost_nuclei_Å": 4.19, "layer_strain_when_freed_percent": {"least": 0.0, "greatest": 0.2}, "layer_spacing_in_the_crystal_Å": 6.85, "shortest_contact_between_layers_Å": 4.01}, "structure": {"free_layer": {"layer_group_in_its_standard_setting": "pmmn", "cell": {"a": 4.344, "b": 9.963, "gamma": 90.0}, "columns": ["element", "x", "y", "height_Å"], "atoms": [["La", 0.75, 0.25, -0.102], ["La", 0.25, 0.75, 0.102], ["I", 0.75, 0.5619, -1.557], ["I", 0.75, 0.9381, -1.557], ["I", 0.25, 0.0619, 1.557], ["I", 0.25, 0.4381, 1.557], ["Br", 0.25, 0.25, -2.097], ["Br", 0.75, 0.75, 2.097]], "relaxed_in": "r²SCAN+rVV10"}, "bulk_crystal": {"cell": {"a": 4.335, "b": 13.704, "c": 9.965}, "sites": [["La", "4c", 0, 0.2399, 0.25], ["I", "8f", 0, 0.1387, 0.5634], ["Br", "4c", 0, 0.5925, 0.25]], "relaxed_in": "r²SCAN+rVV10", "starting_structure": "a calculated one, made by putting other elements into a structure from the Materials Project or the Crystallography Open Database and relaxing it with the learned potential PET-OMat"}}, "ground_state": {"method": "r²SCAN+rVV10", "program": "dft", "energy_above_hull_meV_per_atom": 8, "magnetic_order": "none"}, "notes_on_the_results": {"notes": ["Where the edges lie is less sure than the gap, since other valleys may come close.", "In HSE06, by the DFT code, at the same positions and without spin–orbit coupling, the layer's gap is 3.56 eV, direct or nearly so. The crystal's gap in HSE06 is 3.19 eV.", "In the DFT code's r²SCAN+rVV10, the layer's gap is 2.72 eV with spin–orbit coupling and 2.88 eV without."]}, "run_times": {"this_property": ["r²SCAN+rVV10 single point, 11 runs (8 atoms): from 10 s (72 k-points) to 18 s (18 k-points, cell with vacuum) on 4 vCPUs (AMD EPYC), summing to 2.7 min.", "r²SCAN+rVV10 relaxation in a fixed cell, 4 runs (8 atoms, 18 k-points, cell with vacuum): from 24 s (4 steps) to 30 s (5 steps) on 4 vCPUs (AMD EPYC), summing to 1.8 min.", "r²SCAN+rVV10 single point with band energies, 2 runs (8 atoms, bands at 32 k-points, cell with vacuum): 9 s (18 k-points) and 11 s (12 k-points) on 16 vCPUs (AMD EPYC).", "r²SCAN+rVV10 single point with band energies, 2 runs (8 atoms, bands at 8 k-points, cell with vacuum): 16 s (18 k-points) and 19 s (12 k-points) on 4 vCPUs (AMD EPYC).", "HSE06 single point with band energies (8 atoms, 10 k-points, bands at 1 k-point, cell with vacuum): 8 s on 32 vCPUs (AMD EPYC).", "HSE06 single point (8 atoms, 48 k-points): 11 s on 16 vCPUs (AMD EPYC).", "r²SCAN+rVV10+SOC single point with band energies, 2 runs (8 atoms, 8 k-points, cell with vacuum): 12 s (with a search for the band edges over many further k-points) and 17 s (bands at 11 k-points) on 16 vCPUs (AMD EPYC).", "Together these used 41 vCPU-minutes."]}}